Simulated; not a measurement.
{"formula": "CsCl", "space_group": "Pm-3m", "property": "dielectric response", "method": {"name": "r²SCAN perturbation theory for the field, and r²SCAN+rVV10 finite displacements for the vibrations, at 0 K", "program": "dft", "known_error": "In our tests against measurements, in r²SCAN, electronic permittivities of main-group and closed-shell compounds were typically 4% too high (65 crystals), and static ones under 20 were 4% off (85, mostly measured at room temperature)."}, "notes": ["The indices and the reflectance, at normal incidence, hold well below the gap and above the vibrations, and the polarisability is by Clausius and Mossotti's relation.", "The listed frequencies are harmonic, at Γ and transverse, with each degenerate set given once. Stability away from Γ wasn't calculated.", "The remaining notes are on the crystal's structure and ground state.", "The gap of a halide in r²SCAN+rVV10 is typically 25 to 35% too narrow, by our tests."], "values": {"static_permittivity": 6.68, "electronic_permittivity": 2.77, "ionic_permittivity": 3.91, "refractive_index": 1.66, "principal_refractive_indices": [1.665, 1.665, 1.665], "birefringence": 0.0, "reflectance_below_the_gap": 0.062, "electronic_polarisability_Å3_per_formula_unit": 6.04, "static_permittivity_tensor": [[6.68, 0, 0], [0, 6.68, 0], [0, 0, 6.68]], "electronic_permittivity_tensor": [[2.77, 0, 0], [0, 2.77, 0], [0, 0, 2.77]], "born_charges_e": [{"site": "Cs", "mean": 1.32}, {"site": "Cl", "mean": -1.32}], "infrared_active_frequencies_cm-1": [107], "permittivity_that_each_adds": [3.91], "other_optical_frequencies_cm-1": [], "highest_polar_longitudinal_frequency_cm-1": 166}, "measured": ["The measured highest infrared-active phonon that isn't an LO mode is 101 cm⁻¹, at room temperature, by far-infrared transmission, on a film (Fuller, thesis, 1965).", "The measured static permittivity is 6.68, at 4.2 K (quoted by Li, Journal of Physical and Chemical Reference Data, 1976).", "The measured electronic permittivity is 2.67 (quoted by Buongiorno Nardelli et al., arXiv:cond-mat/9408044, 1994).", "The measured refractive index is 1.639, for white light, by immersion in oils, on a powder (Swanson and Fuyat, NBS Circular 539, 1953).", "A measured frequency includes anharmonicity, which a harmonic one leaves out, and a mode that the measurement doesn't see can lie higher.", "A static permittivity can change greatly with temperature where a phonon is soft.", "An index that is measured with visible or near-infrared light lies above its long-wavelength limit, and the more so the nearer the light is to the gap.", "Measured: electronic permittivity 2.6 (CsCl type, infrared reflectivity oscillator fit).", "Measured: electronic permittivity 2.67.", "Measured: refractive index 1.6418 (cubic, at 589 nm, 298 K).", "Measured: refractive index 1.619 (long-wavelength limit, n infinity; eightfold-coordinated structure).", "Measured: refractive index 1.61.", "Measured: static permittivity 6.95.", "Measured: static permittivity 7.2 (infrared reflectivity oscillator fit).", "Measured: zone-centre LO phonon 165 cm⁻¹ (CsCl type, infrared reflectivity oscillator fit).", "Measured: zone-centre LO phonon 164 cm⁻¹.", "Measured: zone-centre LO phonon 161 cm⁻¹ (CsCl type)."], "structure": {"cell": {"a": 4.085}, "sites": [["Cs", "1a", 0, 0, 0], ["Cl", "1b", 0.5, 0.5, 0.5]], "relaxed_in": "r²SCAN+rVV10", "starting_structure": "a measured one from the Crystallography Open Database"}, "ground_state": {"method": "r²SCAN+rVV10", "program": "dft", "energy_above_hull_meV_per_atom": 0, "magnetic_order": "none"}, "notes_on_the_results": {"notes": ["The ions' part of the static permittivity comes from the vibration at 107 cm⁻¹, whose kinetic energy is 79% Cl and 21% Cs.", "The structure's symmetry forbids piezoelectricity."]}, "run_times": {"this_property": ["r²SCAN+rVV10 finite-difference Γ-point phonons with their ground state (2 atoms, 128 k-points): 6 s on 4 vCPUs (AMD EPYC).", "r²SCAN DFPT permittivity and Born charges with their ground state (2 atoms, 128 k-points, further k-points of its own for the field's response): 6 s on 4 vCPUs (AMD EPYC).", "Together these used 48 vCPU-seconds."]}}